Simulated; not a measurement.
{"material": "amorphous Zr₇₆Ni₂₄", "nominal_atomic_percent": {"Ni": 24.0, "Zr": 76.0}, "how_its_cells_were_made": "The learned potential PET-MAD-S 1.6 cooled 6 melts of about 100 atoms (starting temperature 1800 to 2100 K) at 14 to 16 K/ps, with its pressure corrected to DFT's, to 45% of their starting temperature, and then to 300 K in a few ps. VASP, in r²SCAN at one k-point, without spin, then relaxed each glass's atoms and volume at 0 K. So fast a quench leaves more disorder than a real glass has, and the composition may really crystallise or unmix.", "cell": "Number 6 of 6. One cell's values scatter about the glass's.", "atoms_in_the_cell": {"Ni": 24, "Zr": 76}, "structure": {"method": "A learned potential's quench, relaxed in r²SCAN by VASP.", "cubic_cell_side_angstrom": 12.603, "positions_angstrom": {"Ni": [[5.02, 7.39, 11.33], [9.08, 1.36, 11.31], [5.2, 3.39, 12.36], [3.14, 6.13, 8.05], [8.94, 0.46, 1.31], [10.74, 1.92, 2.37], [4.83, 8.58, 2.4], [0.12, 11.33, 8.68], [1.58, 1.95, 4.71], [4.45, 1.21, 0.75], [0.74, 11.74, 2.42], [11.51, 5.23, 6.6], [4.18, 3.26, 2.01], [8.66, 6.76, 11.09], [3.45, 5.43, 5.67], [11.76, 7.27, 1.02], [11.89, 0.99, 4.68], [1.19, 5.02, 0.55], [5.43, 0.14, 7.78], [8.78, 2.08, 8.68], [11.63, 10.87, 10.92], [1.01, 4.44, 10.79], [9.4, 6.36, 5.54], [2.99, 8.36, 4.69]], "Zr": [[9.52, 9.98, 8.77], [6.14, 9.39, 4.58], [8.41, 11.1, 11.93], [2.25, 3.13, 9.09], [6.01, 12.42, 4.79], [1.67, 7.14, 11.47], [4.6, 3.28, 4.57], [11.77, 2.82, 11.89], [2.0, 4.25, 3.08], [10.6, 0.31, 9.52], [9.31, 9.63, 4.78], [2.68, 10.13, 2.83], [7.87, 11.15, 2.54], [8.98, 4.24, 3.8], [1.12, 6.47, 5.17], [7.09, 8.63, 10.19], [8.98, 1.12, 4.16], [4.69, 7.57, 6.63], [5.27, 10.86, 11.22], [11.71, 3.55, 8.83], [1.52, 3.8, 6.44], [11.33, 11.16, 6.51], [7.3, 12.58, 9.49], [0.75, 6.14, 8.58], [9.2, 3.97, 10.44], [2.85, 11.58, 8.38], [11.37, 7.89, 6.62], [9.86, 9.07, 1.81], [11.56, 5.88, 11.41], [4.04, 5.13, 10.32], [6.66, 1.08, 12.26], [8.44, 11.97, 6.69], [3.78, 10.7, 5.62], [0.93, 0.79, 10.63], [11.0, 6.82, 3.59], [9.18, 6.1, 1.0], [6.78, 5.41, 11.81], [6.42, 4.64, 2.11], [6.76, 8.5, 0.65], [10.37, 1.82, 6.67], [1.86, 10.38, 10.74], [4.16, 1.09, 10.31], [0.54, 1.09, 7.54], [6.65, 5.98, 8.8], [7.91, 7.9, 6.81], [3.51, 1.28, 6.59], [6.99, 2.09, 6.55], [11.68, 4.49, 1.82], [12.31, 8.79, 9.46], [8.96, 4.44, 7.22], [11.24, 12.54, 0.16], [3.55, 8.99, 0.16], [8.9, 2.99, 0.87], [2.59, 2.94, 12.41], [0.26, 9.69, 0.69], [10.99, 11.73, 3.18], [1.62, 9.03, 7.06], [7.8, 7.3, 3.43], [5.2, 11.35, 1.83], [6.45, 3.05, 9.74], [1.26, 11.96, 5.17], [9.94, 6.75, 8.92], [0.11, 9.26, 4.17], [6.52, 1.68, 2.6], [2.51, 12.21, 0.37], [4.75, 4.08, 7.43], [6.0, 10.28, 7.67], [4.34, 6.43, 3.61], [3.75, 8.44, 9.44], [3.91, 5.82, 0.72], [11.81, 3.62, 4.56], [0.58, 1.67, 2.11], [10.21, 8.72, 11.54], [6.63, 5.32, 5.41], [3.35, 0.8, 3.2], [1.56, 7.21, 2.13]]}}, "density": {"method": "The volume that VASP's r²SCAN gave after the learned potential's quench.", "known_error": "Against 31 measured amorphous metals it was 3% high on average, and its root-mean-square error in a change was 9%.", "g_per_cm3": 6.92}, "resistivity": {"method": "Calculated by the Kubo–Greenwood formula, in r²SCAN without spin, by our plane-wave PAW DFT code, at 500 eV on a shifted 3×3×3 mesh. The formula's delta function is broadened to a half-width of 0.1 eV at 1/e of its height. The conductivity is averaged over the axes. The structure is VASP's relaxed one, with no thermal motion, so the temperature enters only by the Fermi function. Spin–orbit coupling, localisation beyond the cell, and a real sample's impurities, voids and surfaces are left out.", "known_error": "It narrowly missed our bar on 93 measured amorphous metals with under 40% of Mn, Fe and Co. It was about 10% low on average, and the root-mean-square error of the logarithm was 26% (32% among films), against 53% for one constant. By a split made afterwards, the 71 that are based on transition metals give 21% against 28%, with 83% of clearly different pairs in the right order, where our bar is 85%. All ten that measure over 300 µΩ cm came out at 0.4 to 0.7 of that. Only one of the 93 held nitrogen, and none was a boride or phosphide of an early transition metal.", "cautions": ["Some of these results are doubtful; see the notes after them."], "at_300_k_microohm_cm": 161.0, "at_other_broadenings_microohm_cm": {"0.05 eV": 167.0, "0.2 eV": 154.0, "0.4 eV": 146.0}, "notes_on_the_results": {"cautions": ["In this cell, the program found no broadening at which the conductivity is level at 300 K.", "Among the checked alloys that were calculated at 100 to 200 µΩ cm, one constant did as well as this method (22%), so a small difference from another such alloy may not be real."]}}, "density_of_states": {"method": "Our sums over the same levels, in r²SCAN without spin, by our plane-wave PAW DFT code, each broadened by exp(−x²/s²) with s = 0.15 eV, and counting both spins.", "known_error": "It wasn't checked against measurements. A measured Sommerfeld coefficient is larger than the bare one, by the electrons' coupling to vibrations and spins.", "at_the_fermi_level_per_ev_and_atom": 1.0}, "run_times": ["r²SCAN ground state and Kubo–Greenwood sums in our DFT code (100 atoms): 418 s on 16 vCPUs (AMD EPYC)."]}